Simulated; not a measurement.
{"formula": "Fe3PdN", "space_group": "Pm-3m", "property": "magnetic moments under pressure", "method": {"name": "r²SCAN, from cells of slightly less and more volume with the shape and atoms relaxed, at 0 K", "program": "dft", "known_error": "In our tests of r²SCAN on three strongly magnetic metals, the net moment's fall with pressure was within 12% of the measured one in two of them, but three times too small in YFe₂, and in 29 crystals whose d ln m/d ln V was 1 or more, another meta-GGA found no magnetic order in half, and typically differed by a factor of two in the rest."}, "notes": ["The remaining notes are on the crystal's structure and ground state.", "r²SCAN can give a metal moments that are too large, or that the real one lacks, and can choose the wrong order."], "values": {"log_moment_slope_with_log_volume": 0.52, "hydrostatic_bulk_modulus_GPa": 201}, "structure": {"cell": {"a": 3.846}, "sites": [["Fe", "3c", 0, 0.5, 0.5], ["Pd", "1a", 0, 0, 0], ["N", "1b", 0.5, 0.5, 0.5]], "relaxed_in": "r²SCAN", "starting_structure": "a calculated one from the Materials Project"}, "ground_state": {"method": "r²SCAN", "program": "dft", "energy_above_hull_meV_per_atom": 0, "magnetic_order": "ferromagnetic"}, "notes_on_the_results": {"notes": ["With 2% less and more volume (steps of 0.02 in ln V), and the shape and atoms relaxed, in the same magnetic order, the pressure changes by +4.18 and −3.87 GPa, which is a bulk modulus of 201 GPa.", "The integral of the spin density's size, which is 1.93 μB per atom, changes by −1.11% when squeezed and by +0.98% when stretched, so d ln m/d ln V is 0.52. The net moment changes by −0.069 and +0.057 μB per formula unit."]}, "run_times": {"this_property": ["r²SCAN relaxation in a fixed cell, 3 runs (5 atoms, 1,458 k-points, spin-polarised, 1 step): 25 to 37 s each on 4 vCPUs (Intel Xeon), summing to 98 s."]}}